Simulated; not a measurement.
{"formula": "H2S·2HF", "space_group": "P1", "property": "spin–orbit splittings at the band edges", "method": {"name": "r²SCAN with spin–orbit coupling", "program": "dft", "known_error": "In our tests on 11 semiconductors with no atom heavier than tellurium, r²SCAN's split-off energies were typically 5% under the measured ones (in Carrier and Wei, arXiv:cond-mat/0403409), while its gaps are usually too narrow, and its spin splittings have had only one test against measurement (Sakano et al., arXiv:1205.3005)."}, "notes": ["The bands, and so the gap, were made self-consistent with spin–orbit coupling, with no atom moved.", "The remaining notes are on the crystal's structure and ground state.", "In a crystal of molecules, the gap in r²SCAN+rVV10 was typically 35 to 45% narrower than by G₀W₀ in our tests."], "caution": "The crystal's structure or ground state is in some doubt; see the notes after the results.", "structure": {"cell": {"a": 4.527, "b": 4.04, "c": 4.959, "alpha": 93.07, "beta": 85.35, "gamma": 79.53}, "sites": [["H", "1a", 0, 0, 0], ["H", "1a", 0.2541, 0.7805, 0.5144], ["H", "1a", 0.6613, 0.4852, 0.3386], ["H", "1a", 0.7662, -0.0515, 0.6915], ["S", "1a", 0.969, 0.7467, 0.8226], ["F", "1a", 0.3918, 0.7859, 0.3511], ["F", "1a", 0.8295, 0.3117, 0.3597]], "relaxed_in": "r²SCAN+rVV10", "starting_structure": "a calculated one from the Alexandria database"}, "values": {"r²SCAN_gap_without_the_coupling_eV": 5.52, "r²SCAN_gap_with_the_coupling_eV": 5.52, "valence_top_at": "Γ", "conduction_bottom_at": "Γ", "valence_spin_splitting_meV": 0, "valence_spin_splitting_coefficient_α_eV_Å": "under 0.05", "conduction_spin_splitting_meV": 0, "conduction_spin_splitting_coefficient_α_eV_Å": "under 0.05"}, "ground_state": {"method": "r²SCAN+rVV10", "program": "dft", "energy_above_hull_meV_per_atom": 31, "magnetic_order": "none"}, "notes_on_the_results": {"notes": ["Without the coupling, neither edge is a threefold level that lies clear of the other bands, so no split-off energy is given.", "Spins at the valence edge: the band's two branches lie within 1 meV of each other. Near Γ they have no splitting that is linear in k, or one with a coefficient under 0.05 eV Å. The fit gives about 0.005, which is too small to be resolved here.", "Spins at the conduction edge: the band's two branches lie within 1 meV of each other. Near Γ they have no splitting that is linear in k, or one with a coefficient under 0.05 eV Å. The fit gives about 0.012, which is too small to be resolved here.", "The remaining notes are on the crystal's structure and ground state.", "The crystal's relaxation moved far from the starting structure."]}, "run_times": {"this_property": ["r²SCAN single point, 2 runs (7 atoms): 8 s (120 k-points) and 16 s (432 k-points) on 4 vCPUs (Intel Xeon).", "r²SCAN single point with band energies (7 atoms, 120 k-points, bands at 334 k-points): 7 s on 16 vCPUs (Intel Xeon).", "r²SCAN single point with band energies (7 atoms, 120 k-points, bands at 7 k-points): 7 s on 4 vCPUs (Intel Xeon).", "r²SCAN+SOC single point with band energies (7 atoms, 120 k-points, with a search for the band edges over many further k-points): 13 s on 16 vCPUs (Intel Xeon).", "Together these used 7.4 vCPU-minutes."]}}